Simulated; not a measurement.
{"material": "amorphous Sm₀.₇Sr₀.₃O₁.₃₅ on 4H-SiC", "family": "amorphous insulators on GaN and silicon carbide", "design": {"channel": "4H-SiC", "host": "Sm", "guest": "Sr", "share": 0.3, "nitrogen": 0}, "what": "band alignment of amorphous Sm₀.₇Sr₀.₃O₁.₃₅ on 4H-SiC(0001)", "method": "The line-up is the mean of 7 stacks in r²SCAN, and the insulator's edges are the median of 3 vibrating cells in dielectric-dependent PBE0. All were quenched with the learned potential PET-MAD. The channel's edges are HSE06's, with spin–orbit coupling. The code is our DFT code, but for the channel's lattice and spin–orbit shift and the permittivity, which are VASP's. The interfaces are abrupt, with no interlayer. A stack has a gap if r²SCAN gives it over 0.3 eV at its one k-point. The others are averaged in, and the barriers are unsound if they are the majority. VASP is version 6.6.1, in our patched build r9 for the channel, and its unpatched build for the permittivity. Stacks and cells of the glass are tested by their structures, with limits of our own, and those that fail are left out of the means. A stack fails if no chain of bonds leads through its insulator, if it holds a molecule of N₂, or if it partly crystallised. A cell of the glass fails for either of the last two reasons, and also counts as partly crystallised if neighbouring cations' bond-order vectors q₆ overlap by over 0.5 on average. One with a bond between two anions is also run in r²SCAN on 2×2×2 k-points, and fails unless it has a gap of at least 0.5 eV there. Any that fail several tests are counted under only one. The method's own check against measurements was made without these tests. The optical permittivity is from r²SCAN in VASP.", "check_against_measurements": {"summary": "Barriers for holes were compared with 18 photoemission values from three groups, mostly of simple oxides on GaN. A change of insulator within one group's values was 0.63 eV off, against 1.03 eV for predicting no change, but among the metal oxides alone it was hardly better than predicting no change. Barriers for electrons failed the same check (1.6 eV off, no better than no change), and oxynitrides, the interface's own dipole and the other properties are unchecked.", "properties": {"barrier for holes": {"bar": "missed, with an error in a change of 0.63 eV, where 0.5 was allowed and predicting no change gives 1.03", "least_change_taken_as_resolved": "0.65 eV"}}, "failed": {"barrier for electrons": "an error in a change of 1.63 eV, against a bar of 0.50 and 1.60 for predicting no change"}}, "known_limit": "Against 12 measured cases on GaN and SiC, ten of this method's conduction edges were within about 0.8 eV, as often high as low. MgO's was about 3 eV too low, and that of an oxide of Al and Ti 1.5 eV too high. So a change in the barrier for electrons between insulators was no better than predicting none. Where our DFT code holds a lanthanide's 4f shell in the core, it uses pslibrary's PAW files with an added f projector. That projector was set by agreement with VASP, so a repeat in VASP isn't wholly independent.", "caveats": ["The learned potential treated Sm as Y. DFT has Sm with its 4f shell in the core, so the edges leave out any 4f levels.", "By our own rule, a cell is partly crystallised if its cations' strongest Bragg peak is over half a perfect crystal's. Glassy ones have 0.15 to 0.4 of it, and some lie between.", "The hybrid's gaps of these glasses can miss those of real films by about 2 eV either way. Silica's is 9.9 eV against a measured 8.9 (Afanas'ev and Stesmans, 2000), and MgO's barriers on GaN are 2.3 eV for holes and 0.1 for electrons, against a measured 1.2 and 2.8 (Supardan and colleagues, 2019)."], "percent_of_stacks_with_a_gap": null, "channel_gap_ev": 3.137, "values": {"electron_barrier_ev": null, "hole_barrier_ev": null, "insulator_gap_ev": 5.201, "density_g_cm3": 6.001, "optical_permittivity": 3.66}, "standard_errors_of_sampling": {"electron_barrier_ev": null, "hole_barrier_ev": null, "insulator_gap_ev": 0.106, "density_g_cm3": 0.09, "optical_permittivity": 0.059}, "tests_of_the_structures": {"stacks": {"calculated": 10, "passed": 7, "partly_crystallised": 3}, "cells_of_the_glass": {"calculated": 6, "passed": 3, "partly_crystallised": 3}}, "definitions": "The barrier for holes is the channel's valence edge less the insulator's, and that for electrons is the insulator's conduction edge less the channel's. By our own rule, the glass's valence edge passes over one filled level for every 20 anions, which in oxides usually puts it 0.2 to 0.7 eV under the highest, and with nitrogen can put it further. Its conduction edge passes over up to as many empty levels that are spread over fewer than ten atoms.", "notes_on_the_results": {"why_null": "Values of percent_of_stacks_with_a_gap, electron_barrier_ev and hole_barrier_ev that aren't known to be sound are left out."}, "run_times": ["r²SCAN and HSE06 on the channel's crystal in our DFT code (8 atoms): 8 s on 16 vCPUs (Intel Xeon).", "melt, quench and vibrations of the glass with PET-MAD, 6 runs (94 atoms): 1,532 to 1,611 s each on 4 vCPUs (AMD EPYC).", "r²SCAN relaxation of the glass in our DFT code, 6 runs (94 atoms): 260 to 759 s each on 16 vCPUs (Intel Xeon).", "levels of the glass in our DFT code, once with HSE06 and twice with dielectric-dependent PBE0, 6 runs (94 atoms): 400 to 772 s each on 16 vCPUs (Intel Xeon).", "melt and quench of the insulator on the channel with PET-MAD, 10 runs (267 atoms): 1,070 to 1,434 s each on 16 vCPUs (AMD EPYC).", "r²SCAN relaxation of the stack in our DFT code, 10 runs (363 atoms): 288 to 901 s each on 16 vCPUs (Intel Xeon)."]}